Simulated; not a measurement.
{"formula": "Ti5Ru6Sb", "space_group": "Immm", "property": "Mössbauer parameters", "of": {"nucleus": "121Sb"}, "method": {"name": "r²SCAN", "program": "dft", "known_error": "In our tests its isomer shifts missed 16 measured ones by 0.5 mm/s on average, and its quadrupole couplings missed 83 measured ones of various elements, three of them Sb's, by 10% in the median."}, "notes": ["The parameters are for atoms at rest. Velocities are for the γ ray of 37.13 keV. The coupling is eQVzz, for the ground level's tabulated quadrupole moment Q of −543 mb (Stone, IAEA, INDC(NDS)-0833, 2021).", "The isomer shift is against InSb, from the density at the nucleus by a straight line that is fitted to the measured shifts of 16 sites. In our tests that line put InSb itself at +0.47 mm/s, and not at zero. How well it ranks similar crystals hasn't been tested.", "Spin–orbit coupling is left out, which can move the gradients at and beside Sb. In our tests it moved some heavy elements' by next to nothing, and Bi's in Bi₂Se₃ by over half."], "structure": {"cell": {"a": 4.36, "b": 6.169, "c": 13.112}, "sites": [["Ti", "2a", 0, 0, 0], ["Ti", "4i", 0, 0, 0.3325], ["Ti", "4j", 0.5, 0, 0.1678], ["Ru", "4h", 0, 0.2561, 0.5], ["Ru", "8l", 0, 0.2472, 0.1685], ["Sb", "2d", 0.5, 0, 0.5]], "relaxed_in": "r²SCAN", "starting_structure": "a guess, made by putting other elements into another crystal's structure, and relaxing or resizing it with learned potentials"}, "values": {"sites": {"Sb": {"isomer_shift_mm_per_s": 3.79, "quadrupole_coupling_mm_per_s": -0.9, "Vzz_1e21_V_per_m2": 2.06, "asymmetry": 0.77, "Vzz_axis": "along b"}}}, "ground_state": {"method": "r²SCAN", "program": "dft", "energy_above_hull_meV_per_atom": 6, "magnetic_order": "none"}, "notes_on_the_results": {"notes": ["By Löwdin's projections, Sb's valence shell holds 1.43 s and 3.46 p electrons, of which the p orbital along the axis of Vzz holds 1.13 electrons, and the two across it 1.17 each on average. These counts move charge from anions to cations, so they compare only between sites with like neighbours, and to about 0.03 electron. In our tests an imbalance of under 0.2 electron followed the gradient poorly. In a few test crystals an s electron was worth about −19 mm/s of shift, and a p electron +1."]}, "run_times": {"this_property": ["r²SCAN single point with electric field gradients (12 atoms, 1,125 k-points): 23 s on 16 vCPUs (AMD EPYC).", "r²SCAN single point with electric field gradients (12 atoms, 480 k-points): 30 s on 4 vCPUs (AMD EPYC).", "r²SCAN single point (12 atoms, 480 k-points): 40 s on 4 vCPUs (AMD EPYC).", "Together these used 11 vCPU-minutes."]}}